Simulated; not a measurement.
{"formula": "Cu3AsSe4", "space_group": "I-42m", "property": "barrier to an atom's migration", "of": {"atom": "Cu", "mechanism": "vacancy", "path": "the easiest"}, "method": {"name": "r²SCAN in a supercell, on paths from nudged elastic bands in the learned potential PET-MAD", "program": "The DFT code, with UPET 0.3.1 and ASE 3.30 for the paths", "known_error": "For vacancies in eight pure metals in our tests, plain r²SCAN missed measured barriers by 0.12 eV on average."}, "notes": ["The barrier is the least energy, above the lowest form of one isolated vacancy, at which the hops that were found join into an endless path. The energy to make the vacancy, its binding to other defects, and zero-point motion are left out.", "The supercell has 64 atoms and repeats every 11.1 Å, with the crystal's lattice held. The vacancy is neutral, since the crystal comes out as a metal. If the real one has a gap, its vacancy may be charged, and have another barrier.", "The potential's own figures and the size corrections come from structures that the learned potential PET-MAD relaxed and DFT didn't. The potential was trained on r²SCAN.", "Each energy has its own size correction, for the strain between the defect and its periodic copies, which the potential finds in a cell of 320 atoms.", "An element's sites are numbered in the order in which the structure lists them.", "The search follows a limited number of forms and hops, and can miss a lower path.", "Fixed settings of the search for hops, unless a run says otherwise: BFGS relaxes the defect's forms to 0.015 eV/Å or for 150 steps, whichever comes first. Each hop is first relaxed halfway along, in up to 5 of the roomiest ways past the atoms in between. Only hops that may bear on a barrier, and a few more, get a band, by one of those ways. Another way gets one only if its middle lies below that band's top, so a lower way can be missed. A band starts with 5 to 9 images between its ends, and has springs of 1 eV/Å² and the improved tangent. FIRE moves it to 0.3 eV/Å or for 25 steps, and then, with its top image climbing and looser limits for the others, to 0.04 eV/Å or for 80 steps. A band that passes a resting place is split there. A top image that hasn't settled is then moved on its own, by BFGS. A hop is given up if its ends relax to other places, if over 0.12 eV/Å is left on its top image, or if an atom jumps over 2.2 Å between images. In a larger cell BFGS relaxes each form and saddle to 0.01 eV/Å or for 110 steps, with a saddle kept from moving along its band. Any band still running 120 minutes into the search is stopped, and so is any relaxation at 180 minutes.", "Fixed settings of DFT's correction of a hop: it takes up to 10 quasi-Newton steps, which start from the potential's force constants and move no atom over 0.2 Å. They end once the next is predicted to change the energy by under 0.02 eV, or 0.06 after the last that is allowed, and that change is added. A saddle whose first forces reach 0.15 eV/Å (rms) is also tested by a step off it, if any step is left.", "The remaining notes are on the crystal's structure and ground state.", "r²SCAN puts Cu's and Ag's filled d levels too high, so such a compound's gap is typically 0.6 to 1.1 eV too narrow, and can close."], "caution": "The crystal's structure or ground state is in some doubt; see the notes after the results.", "values": {"barrier_eV": 0.74, "path_crosses_the_crystal": "in all three directions", "hops_calculated_in_DFT": [{"between": "Cu1 and Cu2", "length_Å": 3.92, "direction": "along ⟨201⟩", "saddle_above_the_lowest_form_eV": 0.74}, {"between": "Cu2 and Cu2", "length_Å": 3.94, "direction": "along ⟨110⟩", "saddle_above_the_lowest_form_eV": 0.79}], "energy_above_the_lowest_form_eV": {"Cu1": 0.0, "Cu2": 0.0}, "neighbours_of_the_moving_atom": {"at_the_limiting_saddle": "4 Se at 2.39 to 2.70 Å, 1 more Se at 2.80 Å and 1 As at 2.94 Å", "nearest_other_atom_there": "Cu at 2.67 Å", "nearest_Se_there_had_they_not_moved": "2.19 to 2.89 Å", "nearest_Se_when_it_is_on_its_lattice_site": "4 at 2.38 Å"}, "size_correction_in_the_barrier_eV": -0.02, "by_the_learned_potential_alone": {"barrier_eV": 0.79, "energies_along_the_limiting_hop_without_size_correction_eV": [0.0, 0.24, 0.56, 0.77, 0.82, 0.72, 0.48, 0.25, 0.05], "limiting_hop_bows_by_Å": 0.8}}, "structure": {"cell": {"a": 5.566, "c": 11.049}, "sites": [["Cu", "2a", 0, 0, 0], ["Cu", "4d", 0, 0.5, 0.25], ["As", "2b", 0, 0, 0.5], ["Se", "8i", 0.2462, 0.2462, 0.1289]], "relaxed_in": "r²SCAN", "starting_structure": "a calculated one from the Materials Project"}, "ground_state": {"method": "r²SCAN", "program": "dft", "energy_above_hull_meV_per_atom": 0, "magnetic_order": "none"}, "notes_on_the_results": {"notes": ["As the potential relaxes it, without DFT, the vacancy is lowest at Cu1. It is 0.04 eV higher at Cu2.", "For the lowest vacancy and the other form, DFT's energy is that of a structure which the potential relaxed and DFT didn't, since DFT's forces on it were already small.", "On the potential's vacancy and saddle, r²SCAN found forces of 0.04 eV/Å (rms). Relaxing the saddle in r²SCAN moved atoms by up to 0.14 Å. That took 1 step for the saddle.", "Of 5 candidate hops, the potential has a finished band for each. With no correction for the cell's size, it has the limiting hop's top at 0.82 eV. The lowest hops that this calculation left to the potential are one from Cu1 to Cu1, of 5.57 Å along a, with its top at 0.99 eV; one from Cu2 to Cu2, of 5.52 Å along c, at 1.09 eV; one from Cu2 to Cu2, of 5.57 Å along a, at 1.25 eV.", "In the supercell the potential has 0.82 eV for the saddle that limits its own easiest path, and on the same structures, with no atom moved, a second potential, PET-OMat, has 0.63 eV.", "The remaining notes are on the crystal's structure and ground state.", "Learned potentials relaxed some other structures of this formula and put them higher, and DFT didn't calculate them, so one may still be lower."]}, "run_times": {"this_property": ["The learned potential PET-MAD, relaxations and nudged elastic bands for a vacancy's hops, then single points of the smaller cell in PET-OMat (63 atoms, at least 5 paths, minima and saddles relaxed again with 319 atoms): 4.3 min on 16 vCPUs (AMD EPYC).", "The learned potential PET-MAD, finite-difference Hessian to precondition DFT's steps, 4 runs (63 atoms): 37 to 40 s each on 4 vCPUs (Intel Xeon), summing to 2.5 min.", "r²SCAN single point, 6 runs (63 atoms, 36 k-points): 74 s to 2.2 min each on 16 vCPUs (AMD EPYC), summing to 10 min.", "Together these used 4.1 vCPU-hours."]}}